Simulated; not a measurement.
{"formula": "Sb", "space_group": "Pm-3m", "property": "optical response and colour of a metal", "method": {"name": "r²SCAN+rVV10", "program": "dft", "known_error": "In our tests on 21 metals, its reflectance near 633 nm missed the measured one by 4 percentage points in the median, but by 19 to 28 in copper, TiN and AuAl₂, and in an earlier test by 38 in VN."}, "notes": ["The spectrum is that of independent particles, without local fields or spin–orbit coupling. The free electrons' damping isn't calculated, but taken as 0.1 eV. The transitions between bands are smeared by 0.1 eV, and their lifetimes, which would smooth peaks and dips, are left out.", "A reflectance is a flat surface's at normal incidence, and the colour is that of its mirror reflection in daylight. They and ε are means over polarisations. The film is free-standing and has that mean ε, and the sunlight is AM1.5G. The sphere is far smaller than the wavelength, and a value for a range is a mean over photon energy.", "The lowest plasmon is taken as the first energy at which ε₁ rises through zero with an ε₂ under 2, or under 5 if that zero is sharp. The strongest peak of energy loss can lie far higher.", "The remaining notes are on the crystal's structure and ground state.", "A measured crystal that otherwise matches it is reported with a distortion to a lower symmetry, which the calculated one lacks.", "A real form can lie above another if it is made at high pressure or temperature. DFT can also misrank two forms, as r²SCAN puts rutile above anatase, and hcp Co above bcc."], "caution": "The crystal's structure or ground state is in some doubt; see the notes after the results.", "structure": {"cell": {"a": 3.072}, "sites": [["Sb", "1a", 0, 0, 0]], "relaxed_in": "r²SCAN+rVV10", "starting_structure": "a calculated one from the Materials Project"}, "values": {"unscreened_plasma_energy_of_free_electrons_eV": 10.72, "lowest_plasmon_eV": 5.16, "interband_onset_eV": null, "reflectance_percent": {"450 nm": 93, "550 nm": 93, "633 nm": 93, "650 nm": 93}, "permittivity_at_633_nm": {"ε1": -41, "ε2": 9.4}, "interband_ε2": {"0.5 eV": 48, "0.75 eV": 23, "1 eV": 35, "1.25 eV": 61, "1.5 eV": 23, "2 eV": 7.3, "3 eV": 1.8, "5 eV": 0.48}, "plasmonic_quality_−ε1/ε2_at_633_nm": 4.3, "colour_CIELAB": {"L*": 97, "a*": 0, "b*": 0, "C*": 0}, "sunlight_absorbed_by_an_opaque_piece_percent": 8, "daylight_through_a_10_nm_film_percent": 18, "absorption_of_a_small_sphere_in_water_um2_per_um3": {"400 to 700 nm": 2.7, "700 to 1350 nm": 0.82}, "mean_interband_ε2_from_800_to_2500_nm": 40}, "ground_state": {"method": "r²SCAN+rVV10", "program": "dft", "energy_above_hull_meV_per_atom": 46, "magnetic_order": "none"}, "notes_on_the_results": {"notes": ["With the transitions between bands, the lowest plasmon lies at 5.16 eV, where the mean ε₁ rises through zero and ε₂, with the free electrons' part, is 0.60.", "Up to 8 eV, the mean ε₂ of the transitions between bands has local peaks of 61 at 0.6 eV, 69 at 1.2 eV and 9.8 at 6.3 eV. It is already over 1 at 0.3 eV, the lowest energy that is looked at, so no onset is given. But it falls under 1 higher up. Counting only energies below 5 eV, it stays there longest from 3.52 eV, and that stretch ends at 5.32 eV. A clear window, in which it stays under 1 just above the plasmon, is looked for only where the plasmon lies under 5 eV.", "Between 0.5 and 5 eV, a small sphere of it in water absorbs with its most prominent peak at 4.54 eV, where its cross-section for each volume is 897 μm² per μm³ and ε is −3.5 + 0.54i. The sphere's plasmon needs ε₁ near −3.5 and a small ε₂.", "The remaining notes are on the crystal's structure and ground state.", "Another structure of this formula, a measured one (COD 9009655) in space group R-3m, whose strongest bonds, judged by their lengths, form layers, lies 45 meV per atom below the crystal."]}, "run_times": {"this_property": ["r²SCAN+rVV10 single point with independent-particle optics (1 atom, 2,048 k-points, 9 empty bands): 4 s on 4 vCPUs (AMD EPYC)."]}}